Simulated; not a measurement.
{"formula": "Y2TiRh5B2", "space_group": "P4/mbm", "property": "orbital make-up of the electronic states", "method": {"name": "r²SCAN, with Löwdin's projections of the states", "program": "our DFT code", "known_error": "In our tests on 61 crystals, our DFT code and VASP agreed within 0.05 eV on a centre and 1 point on a share nine times in ten, but another choice of orbitals often changes a share by 10 to 60% of itself, and typically moves a centre by 0.1 eV, or by 0.3 for an early metal's d and 0.7 for a metal's p."}, "notes": ["Our DFT code projects the states on free atoms' orbitals, made orthogonal by Löwdin's method, and our own script averages over energy, so counts and shares are approximate.", "A shell's centre is the mean energy of the middle 80% of its filled states, over all its element's atoms, and its marks are the means around their 10% and 90% points. Its count includes its share of the bonds, so a formally empty shell has one too.", "Energies are from the Fermi level, and states are counted down to −12 eV, or −17 for Y 4d, Ti 3d and B 2p. A shell may have gaps between its marks, so its centre is a mean and needn't be a level. Weight in a distant band can pull a mark far out, and the centre too.", "Densities of states are of both spins, and are converged to about 5%, except beside narrow peaks and in dips. Those at the Fermi level are averaged over about 0.1 eV, so beside a steep edge they take in its tail.", "The rest of the states lies in shells that aren't named, such as most elements' outer s, or in no orbital, as between the atoms. Most metals' empty p shells aren't projected on, so their neighbours' counts and shares take in part of that weight.", "The d shell of Y is wide enough to take in part of the neighbours' states, so its weight in the filled states and at the Fermi level can be too high."], "structure": {"cell": {"a": 9.512, "c": 3.185}, "sites": [["Y", "4g", 0.1754, 0.6754, 0], ["Ti", "2a", 0, 0, 0], ["Rh", "2c", 0, 0.5, 0.5], ["Rh", "8j", 0.0697, 0.2202, 0.5], ["B", "4g", 0.3792, 0.8792, 0]], "relaxed_in": "r²SCAN", "starting_structure": "a calculated one from the Alexandria database"}, "values": {"filled_shells": {"Y 4d": {"electrons_per_atom": 2.1, "centre_eV": -3.27, "lower_mark_eV": -6.4, "upper_mark_eV": -1.0}, "Ti 3d": {"electrons_per_atom": 2.6, "centre_eV": -2.44, "lower_mark_eV": -4.4, "upper_mark_eV": -0.6}, "Rh 4d": {"electrons_per_atom": 8.2, "centre_eV": -3.24, "lower_mark_eV": -5.3, "upper_mark_eV": -1.6}, "B 2p": {"electrons_per_atom": 2.4, "centre_eV": -4.29, "lower_mark_eV": -6.1, "upper_mark_eV": -1.2}}, "states_at_the_fermi_level_per_eV_per_atom": 0.26, "mean_states_per_eV_per_atom_in_ranges_from_the_fermi_level": {"−1.5 to 0 eV": 0.37, "−0.3 to 0 eV": 0.26, "0 to 0.3 eV": 0.32, "0 to 1.5 eV": 0.8}, "shares_at_the_fermi_level_percent": {"Rh 4d": 53, "Ti 3d": 15, "B 2p": 10, "Y 4d": 9, "the rest": 13}, "states_at_the_fermi_level_per_eV_per_atom_of_its_element": {"Y 4d": 0.12, "Ti 3d": 0.4, "Rh 4d": 0.28, "B 2p": 0.13}}, "ground_state": {"method": "r²SCAN", "program": "our DFT code", "energy_above_hull_meV_per_atom": 30, "magnetic_order": "none"}, "notes_on_the_results": {"notes": ["Within 1.5 eV of the Fermi level the density of states, per eV and atom and averaged over about 0.1 eV, is highest (1.16) at +1.20 eV. Within 1.5 eV of the Fermi level it is lowest (0.25) at −0.05 eV."]}, "run_times": {"this_property": ["Our DFT code, r²SCAN single point with density of states (20 atoms, 176 k-points, 1,029-point k-mesh for the density of states): 47 s on 16 vCPUs (Intel Xeon)."]}}